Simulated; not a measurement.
{"formula": "CuMgMn4O8", "space_group": "P1", "property": "band gap and magnetic moments under pressure", "method": {"name": "r²SCAN+U (U = 1.7 eV on Mn), from cells of slightly less and more volume with the shape and atoms relaxed, at 0 K", "program": "dft", "known_error": "In our tests of r²SCAN on nine mostly stiff crystals without moments, the gap's dE/d ln V was on average 1.0 eV from the measured one and its dE/dP 7 meV per GPa, though a soft crystal's error per GPa can be many times that, and those tests say nothing of a magnet's slopes."}, "notes": ["The remaining notes are on the crystal's structure and ground state.", "r²SCAN binds monovalent Cu in oxides too weakly against divalent Cu and the metal, by about 0.1 eV for each Cu atom in our test against measurement. So it makes Cu₂O unstable against CuO and Cu, though the real one is stable.", "r²SCAN+U can choose the wrong magnetic order, or give one to a crystal that really has none.", "With a U, an order of the d orbitals can distort a crystal far more than it really does."], "caution": "Some of these results are doubtful; see the notes after them.", "values": {"gap_slope_with_pressure_meV_per_GPa": 0.1, "gap_slope_with_log_volume_eV": -0.01, "least_direct_gap_slope_with_log_volume_eV": 0.75, "log_moment_slope_with_log_volume": 0.28, "hydrostatic_bulk_modulus_GPa": 156}, "structure": {"cell": {"a": 5.763, "b": 5.767, "c": 6.073, "alpha": 118.2, "beta": 117.16, "gamma": 90.84}, "sites": [["Cu", "1a", 0, 0, 0], ["Mg", "1a", 0.608, 0.363, 0.2258], ["Mn", "1a", 0.3888, 0.6358, 0.7724], ["Mn", "1a", 0.5002, 0.9996, 0.5], ["Mn", "1a", 0.9979, 0.9997, 0.4997], ["Mn", "1a", 0.9997, 0.4976, 0.9997], ["O", "1a", 0.2106, 0.2489, 0.985], ["O", "1a", 0.2469, 0.7738, 0.4957], ["O", "1a", 0.2585, 0.2225, 0.5099], ["O", "1a", 0.2706, 0.7827, 0.0725], ["O", "1a", 0.7265, 0.2183, 0.93], ["O", "1a", 0.7365, 0.7702, 0.4819], ["O", "1a", 0.7481, 0.2255, 0.4967], ["O", "1a", 0.7925, 0.7516, 0.0166]], "relaxed_in": "r²SCAN+U (U = 1.7 eV on Mn)", "starting_structure": "a calculated one from the Materials Project"}, "ground_state": {"method": "r²SCAN+U", "program": "dft", "energy_above_hull_meV_per_atom": 42, "band_gap_eV": 0.33, "magnetic_order": "ferrimagnetic"}, "notes_on_the_results": {"notes": ["With 1% less and more volume (steps of 0.01 in ln V), and the shape and atoms relaxed, in the same magnetic order, the pressure changes by +1.59 and −1.52 GPa, which is a bulk modulus of 156 GPa. Each 1% of volume changes a by 0.27%, b by 0.29% and c by 0.42%, and the angles too.", "The r²SCAN+U gap changes by 0 meV when squeezed and by 0 meV when stretched, so dE/d ln V is −0.01 eV and dE/dP is 0.1 meV per GPa.", "The least direct gap changes by −8 meV when squeezed and by +7 meV when stretched, so its dE/d ln V is 0.75 eV and its dE/dP is −4.8 meV per GPa.", "The integral of the spin density's size, which is 1.23 μB per atom, changes by −0.28% when squeezed and by +0.28% when stretched, so d ln m/d ln V is 0.28. The net moment doesn't change.", "A slope of under 1 eV in the volume is within the method's error, so even its sign is unsure.", "The remaining notes are on the crystal's structure and ground state.", "The crystal's relaxation began in space group Cm with 14 atoms in the primitive cell, and didn't keep that symmetry.", "Against the structure on which the magnetic orders were first compared, the lowest one's relaxation strains the crystal by up to 1.3% and shifts atoms by up to 0.15 Å.", "The crystal has moments on Cu, which has no U, and in our tests on such compounds the gap in r²SCAN+U was typically a third of HSE06's."]}, "run_times": {"this_property": ["r²SCAN+U relaxation in a fixed cell, 9 runs (14 atoms, 294 k-points, spin-polarised): from 94 s (1 step) to 6.0 min (6 steps) on 16 vCPUs, summing to 33 min.", "r²SCAN+U single point with band energies, 3 runs (14 atoms, 294 k-points, bands at 123 k-points, spin-polarised): 53 s to 1.9 min each on 16 vCPUs (Intel Xeon), summing to 4.2 min.", "Together these used 9.8 vCPU-hours."]}}